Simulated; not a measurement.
{"formula": "NaPbCuF6", "space_group": "P312", "property": "band gap", "method": {"name": "HSE06, without phonons or spin–orbit coupling, but for the values that name the coupling", "program": "dft", "known_error": "In our tests on 44 magnetic insulators of 3d metals, HSE06 missed the measured gap, mostly an edge of absorption, by 0.7 eV on average, and was usually too wide."}, "notes": ["Whether the gap is direct is judged in the zone of the magnetic cell, which is twice as large as the crystal's primitive cell and folds its bands.", "That is with the moments along c, and is only an estimate, since a magnet's band edges may be other states in the two methods.", "The remaining notes are on the crystal's structure and ground state.", "A non-collinear magnetic order, of which none was calculated, may be lower.", "r²SCAN can choose the wrong magnetic order, or give one to a crystal that really has none."], "values": {"band_gap_eV": 2.31, "gap_type": "indirect", "least_direct_gap_eV": 2.44, "band_gap_with_spin_orbit_eV": 2.27}, "structure": {"cell": {"a": 5.468, "c": 5.046}, "sites": [["Na", "1a", 0, 0, 0], ["Pb", "1d", "1/3", "2/3", 0.5], ["Cu", "1e", "2/3", "1/3", 0], ["F", "6l", 0.3802, 0.0484, 0.7849]], "relaxed_in": "r²SCAN", "starting_structure": "a calculated one from the Alexandria database"}, "ground_state": {"method": "r²SCAN", "program": "dft", "energy_above_hull_meV_per_atom": 31, "band_gap_eV": 1.15, "band_gap_with_spin_orbit_eV": 1.11, "magnetic_order": "antiferromagnetic"}, "notes_on_the_results": {"notes": ["The gap with spin–orbit coupling is HSE06's, less the 0.04 eV that the coupling takes from the gap in r²SCAN on this structure."]}, "run_times": {"this_property": ["HSE06 single point with band energies (18 atoms, 30 k-points, bands at 8 k-points, spin-polarised): 92 s on 16 vCPUs (Intel Xeon)."]}}